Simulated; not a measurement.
{"formula": "BaSrRh2In4", "space_group": "Amm2", "property": "orbital make-up of the electronic states", "method": {"name": "r²SCAN, with Löwdin's projections of the states", "program": "our DFT code", "known_error": "In our tests on 61 crystals, our DFT code and VASP agreed within 0.05 eV on a centre and 1 point on a share nine times in ten, but another choice of orbitals often changes a share by 10 to 60% of itself, and typically moves a centre by 0.1 eV, or by 0.3 for an early metal's d and 0.7 for a metal's p."}, "notes": ["Our DFT code projects the states on free atoms' orbitals, made orthogonal by Löwdin's method, and our own script averages over energy, so counts and shares are approximate.", "A shell's centre is the mean energy of the middle 80% of its filled states, over all its element's atoms, and its marks are the means around their 10% and 90% points. Its count includes its share of the bonds, so a formally empty shell has one too.", "Energies are from the Fermi level, and states are counted down to −12 eV, or −17 for Ba 5p, In 5s and In 5p. A shell may have gaps between its marks, so its centre is a mean and needn't be a level. Weight in a distant band can pull a mark far out, and the centre too.", "Densities of states are of both spins, and are converged to about 5%, except beside narrow peaks and in dips. Those at the Fermi level are averaged over about 0.1 eV, so beside a steep edge they take in its tail.", "The rest of the states lies in shells that aren't named, such as most elements' outer s, or in no orbital, as between the atoms. Most metals' empty p shells aren't projected on, so their neighbours' counts and shares take in part of that weight.", "The empty d shells of Ba and Sr are projected on for the shares, and not for the counts.", "The d shells of Ba and Sr are wide enough to take in part of the neighbours' states, so their weight at the Fermi level can be too high.", "These states are calculated without spin–orbit coupling, which would split Ba 5p and In 5p."], "values": {"filled_shells": {"Ba 5p": {"electrons_per_atom": 5.9, "centre_eV": -13.55, "lower_mark_eV": -13.7, "upper_mark_eV": -12.6}, "Rh 4d": {"electrons_per_atom": 8.6, "centre_eV": -1.95, "lower_mark_eV": -3.3, "upper_mark_eV": -0.9}, "In 5s": {"electrons_per_atom": 1.2, "centre_eV": -5.63, "lower_mark_eV": -7.6, "upper_mark_eV": -2.1}, "In 5p": {"electrons_per_atom": 2.2, "centre_eV": -2.48, "lower_mark_eV": -6.3, "upper_mark_eV": -0.4}}, "states_at_the_fermi_level_per_eV_per_atom": 0.45, "mean_states_per_eV_per_atom_in_ranges_from_the_fermi_level": {"−1.5 to 0 eV": 0.68, "−0.3 to 0 eV": 0.48, "0 to 0.3 eV": 0.47, "0 to 1.5 eV": 0.44}, "shares_at_the_fermi_level_percent": {"In 5p": 46, "Rh 4d": 25, "Ba 5d": 9, "Sr 4d": 8, "In 5s": 5, "the rest": 7}, "states_at_the_fermi_level_per_eV_per_atom_of_its_element": {"Ba 5d": 0.33, "Sr 4d": 0.28, "Rh 4d": 0.45, "In 5s": 0.046, "In 5p": 0.42}}, "structure": {"cell": {"a": 8.031, "b": 4.465, "c": 11.202}, "sites": [["Ba", "2a", 0, 0, 0], ["Sr", "2b", 0.5, 0, 0.1072], ["Rh", "2a", 0, 0, 0.2678], ["Rh", "2b", 0.5, 0, 0.8355], ["In", "4c", 0.1989, 0, 0.7157], ["In", "4c", 0.3085, 0, 0.3899]], "relaxed_in": "r²SCAN", "starting_structure": "a calculated one from the Open Quantum Materials Database"}, "ground_state": {"method": "r²SCAN", "program": "our DFT code", "energy_above_hull_meV_per_atom": 5, "magnetic_order": "none"}, "notes_on_the_results": {"notes": ["Within 1.5 eV of the Fermi level the density of states, per eV and atom and averaged over about 0.1 eV, is highest (0.89) at the lower end of that range. Within 1.5 eV of the Fermi level it is lowest (0.32) at the upper end of that range."]}, "run_times": {"this_property": ["Our DFT code, r²SCAN single point with density of states, 2 runs (8 atoms, 405 k-points, 2,048-point k-mesh for the density of states): 65 to 66 s each on 16 vCPUs (AMD EPYC).", "Of these, the runs added for the analysis of the shells (methods run: r²SCAN) used 17 vCPU-minutes.", "Of these, the runs added for the analysis of the Fermi level (methods run: r²SCAN) used 18 vCPU-minutes.", "A calculation may also rest on runs that weren't added for it."]}}